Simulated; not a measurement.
{"formula": "Ca2FeAlPO3", "space_group": "P4/nmm", "property": "vacancy", "of": {"defect": "Al vacancy", "charge": 0}, "method": {"name": "r²SCAN supercell, relaxed in a fixed cell", "program": "dft", "known_error": "In 25 pure metals the vacancy's energy was 0.3 eV from the measured one on average and up to 1.1 eV off; no alloy or metallic compound was checked, and of magnetic compounds only two oxides, whose O vacancies were 0.3 and 0.9 eV too high."}, "notes": ["The remaining notes are on the crystal's structure and ground state.", "In square sheets of Fe in tetrahedra, r²SCAN gives moments that are too large, and often a gap. Real crystals with such sheets are mostly metals, with smaller moments or, as in FeSe and LiFeAs, no magnetic order.", "r²SCAN can give a metal moments that are too large, or that the real one lacks, and can choose the wrong order."], "caution": "The crystal's structure or ground state is in some doubt; see the notes after the results.", "values": {"formation_energy_with_its_atom_put_in_its_element_eV": null, "element_as": null, "change_of_net_moment_muB": null}, "structure": {"origin_choice": 2, "cell": {"a": 3.694, "c": 15.001}, "sites": [["Ca", "2c", 0.25, 0.25, 0.1929], ["Ca", "2c", 0.25, 0.25, 0.4169], ["Fe", "2a", 0.75, 0.25, 0], ["Al", "2c", 0.25, 0.25, 0.6869], ["P", "2c", 0.25, 0.25, 0.9121], ["O", "2c", 0.25, 0.25, 0.5673], ["O", "4f", 0.75, 0.25, 0.2918]], "relaxed_in": "r²SCAN", "starting_structure": "a calculated one from the Materials Cloud three-dimensional crystals database, as copied in the data set Massive Atomic Diversity"}, "ground_state": {"method": "r²SCAN", "program": "dft", "energy_above_hull_meV_per_atom": 0, "magnetic_order": "antiferromagnetic"}, "notes_on_the_results": {"notes": ["Its energy isn't settled. It seems to shift the Fermi level of so small a supercell, which can make its energy far too high. In a supercell of 128 atoms that repeats every 10.5 Å, the calculation gave 6.98 eV for the vacancy, against fcc Al (space group Fm-3m). The cell's net moment changed by 0.97 μB. A lone vacancy's energy in this crystal may be very different, so nothing here counts as a value. A learned potential (PET-OMat) gave DFT its first guess.", "The remaining notes are on the crystal's structure and ground state.", "In its magnetic order, a distortion strains the crystal by up to 0.3%, which is averaged out in the structure that is given."]}, "run_times": {"this_property": ["The learned potential PET-OMat, relaxations of a supercell with a vacancy (127 atoms, 1 defect position): 4.6 min on 16 vCPUs (AMD EPYC).", "r²SCAN relaxation in a fixed cell, 3 runs (8 k-points, spin-polarised): from 2.9 min (128 atoms, 5 steps) to 8.5 min (127 atoms, 13 steps) on 16 vCPUs (AMD EPYC), summing to 16 min.", "r²SCAN single point, 6 runs (spin-polarised): from 14 s (32 atoms, 32 k-points) to 7.3 min (127 atoms, 30 k-points) on 16 vCPUs (AMD EPYC), summing to 16 min.", "Together these used 9.7 vCPU-hours.", "Its runs, timed or not, include those on the perfect crystal, but not any shared ones behind its element's energy."]}}